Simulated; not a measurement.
{"formula": "Cu(VO)2(PO4)2", "space_group": "P2_1/c", "property": "altermagnetism and spin splitting", "method": {"name": "r²SCAN+U (U = 1 eV on V)", "program": "dft", "known_error": "Its classing of a given order agreed with a second analysis for all 137 antiferromagnets in our tests, so it is as sure as the calculated order and structure."}, "notes": ["In the calculated order, spins are opposed in all of the Cu–V pairs at 2.93 Å and in none at 3.26 Å. The real crystal's pattern can be another.", "The remaining notes are on the crystal's structure and ground state.", "r²SCAN+U can choose the wrong magnetic order, or give one to a crystal that really has none."], "caution": "The crystal's structure or ground state is in some doubt; see the notes after the results.", "values": {"is_altermagnet": false, "largest_spin_moment_within_a_sphere_μB": 0.75, "best_other_order_less_best_altermagnet_meV_per_magnetic_atom": -2.2}, "structure": {"cell": {"a": 6.293, "b": 7.111, "c": 7.645, "beta": 92.23}, "sites": [["Cu", "2a", 0, 0, 0], ["V", "4e", 0.2517, 0.2173, 0.3206], ["P", "4e", 0.2535, 0.6225, 0.1209], ["O", "4e", 0.0584, 0.741, 0.6234], ["O", "4e", 0.2245, 0.1472, 0.1146], ["O", "4e", 0.2339, 0.0083, 0.7789], ["O", "4e", 0.2483, 0.5126, 0.9502], ["O", "4e", 0.4504, 0.7469, 0.1389]], "relaxed_in": "r²SCAN+U (U = 1 eV on V)", "starting_structure": "a guess, made by putting other elements into another crystal's structure, and relaxing or resizing it with learned potentials"}, "ground_state": {"method": "r²SCAN+U", "program": "dft", "energy_above_hull_meV_per_atom": 0, "magnetic_order": "antiferromagnetic"}, "notes_on_the_results": {"notes": ["It isn't an altermagnet, since a translation takes one spin's atoms to the other's, which makes the two spins' bands the same at every k-point. Of the orders that were searched, the best altermagnet lies 2.2 meV per Cu or V atom higher. That compares the best order of each sort on the structure and k-points of the search's rougher runs, and so leaves out what each gains by relaxing.", "The remaining notes are on the crystal's structure and ground state.", "The crystal has moments on Cu, which has no U, and in our tests on such compounds the gap in r²SCAN+U was typically a third of HSE06's."]}}